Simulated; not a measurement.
{"subject": "a clean grain boundary", "material": "Hf (hcp)", "boundary": "(10-15)[1-210] symmetric tilt boundary", "method": "Plane-wave PAW DFT in our DFT code, at 0 K, without vibrations or spin–orbit coupling. The cell is a periodic bicrystal of 62 atoms, with two equivalent boundaries about 15 Å apart. r²SCAN relaxed its atoms (to 0.01 eV/Å, from a shaken start in place of the program's test for saddles) and its third vector, with the other two held at r²SCAN's bulk lattice. The boundary's energy is the bicrystal's excess over the perfect crystal, on the same k-points in the plane. The work of separation is the energy to part one boundary into two faces in the same repeat, so it has no plastic work and no larger reconstruction. The faces are as the cut leaves them, and may keep part of the boundary. r²SCAN relaxed the faces on a coarser mesh, and their energy is on the bicrystal's. The values in PBEsol and RPBE are single points on r²SCAN's structures, scaled evenly to each method's own bulk volume. The bicrystal's mesh has 80 k-points, a Gaussian smearing of 0.15 eV is extrapolated to none, and the smooth cutoff's middle is 450 eV in r²SCAN, 450 eV in PBEsol and 450 eV in RPBE. The search for lower electronic states was on for these energies.", "search": "Potentials only proposed the structures. 10,121 trials, many with annealing, varied the grains' slide and the boundary's number of atoms, in repeats of up to 2 coincidence cells. Most ran on the learned potential NEP89, and the learned potential PET-MAD ranked the best. The first two searches, which were independent, ended on the same energy. r²SCAN relaxed 3 candidates, and this is the lowest that ended soundly, or the simplest within 0.003 J/m² plus 0.7% of it. The cut is the weakest that the potential found among 37 flat and wavy ones, with the two weakest compared in r²SCAN.", "lab_check": "This sort missed its lab check, of clean boundaries in metals. The median of three of our higher-energy boundaries stood for a polycrystal. The energies were measured hot, and ours are at 0 K. Works of separation are unchecked.", "our_tests": "These are of samples from all our crystals. Of 62 boundaries searched again, about three times as long and from other seeds, 4 fell by 3 to 5% in energy and no other by over 1%. In 30, grains 1.7 times as thick changed the energy by 1.3% on average (at most 6.5%), and the excess volume by 0.03 Å (10% of its mean). Relaxing 13 again, with no symmetry and the program's own tolerances and test for saddles, left 12 within 0.5%, while one grain of the other transformed. On six, VASP's r²SCAN was within 3% of our DFT code's in the work of separation, and in the energy within 4%, or 0.003 J/m² for a twin of 0.02.", "doubts": ["Some of these results are doubtful; see the notes after them."], "geometry": {"relation": "The upper grain is the lower one turned by 180° about the boundary's normal.", "disorientation_deg": 40, "lower_grain's_directions": {"x": "[1-210]", "y": "[50-5-2]"}, "r²SCAN_lattice_constants_A": [3.198, 3.198, 5.047], "in_series": ["symmetric tilt about [1-210], at 40° (the tilt angle, which is 0° on (0001))"]}, "boundary_energy_J_m2": {"r²SCAN": 1.031, "PBEsol": 0.943, "RPBE": 0.917}, "work_of_separation_J_m2": {"r²SCAN": 3.12, "PBEsol": 3.2, "RPBE": 2.61}, "agreement": "The methods agree on the sign of the boundary's energy, and span 11% of r²SCAN's value. The methods agree on the sign of the work of separation, and span 19% of r²SCAN's value.", "r²SCAN_plain_faces": {"about": "r²SCAN relaxed the perfect crystal's slab, 14 Å thick or more and in its smallest repeat, at the flat cut on this plane that the potential found weakest. Where the grains' planes differ, it's the mean of their two slabs. The work to those faces is the work of that cleaving less the boundary's energy.", "work_of_cleaving_the_perfect_crystal_J_m2": 4.11, "work_of_separation_to_those_faces_J_m2": 3.08}, "r²SCAN_form": {"about": "A bond joins atoms within 3.84 Å. An atom is disturbed if its nearest shells, of twelve or more atoms, lie, as a root mean square, over a tenth of the shortest bond from their places in either grain. A hole's radius is the distance from its middle to the nearest nucleus. Counts are for one boundary.", "excess_volume_A3_per_A2": 0.12, "repeat_in_coincidence_cells": 1, "repeat's_area_A2": 47.1, "the_boundary's_plane_is": "no mirror or glide plane", "disturbed_atoms_per_nm2": 25.5, "net_bonds_missing_per_nm2": 2.1, "bonds_cut_in_separation_per_nm2": 42.4, "shortest_distances_A": {"bicrystal": {"Hf–Hf": 2.83}, "bulk": {"Hf–Hf": 3.13}}, "roomiest_hole's_radius_A": {"bicrystal": 2.39, "bulk": 2.24}}, "r²SCAN_sites": {"about": "The 12 most disturbed of the boundary's unlike sites, and then the bulk's.", "columns": ["element", "height_over_the_boundary_A", "in_each_repeat", "bonds", "shortest_bond_A", "mean_bond_A", "voronoi_volume_A3"], "rows": [["Hf", -1.38, 1, 11, 2.98, 3.12, 22.0], ["Hf", -0.08, 1, 11, 2.88, 3.1, 21.4], ["Hf", -1.85, 1, 12, 3.0, 3.14, 21.9], ["Hf", 0.17, 1, 11, 2.98, 3.14, 22.6], ["Hf", 0.95, 1, 11, 2.83, 3.06, 20.9], ["Hf", 1.37, 1, 12, 3.01, 3.2, 23.0], ["Hf", 1.23, 1, 13, 3.04, 3.27, 23.7], ["Hf", 2.61, 1, 11, 2.9, 3.09, 21.5], ["Hf", -2.9, 1, 11, 2.94, 3.15, 23.2], ["Hf", -0.5, 1, 13, 3.12, 3.3, 24.3], ["Hf", 2.9, 1, 13, 3.03, 3.33, 25.0], ["Hf", -1.84, 1, 13, 3.06, 3.25, 23.4], ["Hf", "bulk", null, 12, 3.13, 3.16, 22.4]]}, "r²SCAN_other_forms": [{"repeat_in_coincidence_cells": 1, "boundary_energy_J_m2": 1.037, "excess_volume_A3_per_A2": 0.11}, {"repeat_in_coincidence_cells": 1, "boundary_energy_J_m2": 1.041, "excess_volume_A3_per_A2": 0.15}], "r²SCAN_structure": {"about": "The relaxed bicrystal, in Cartesian Å. One boundary lies at z = 14.82, and the other at about 0.", "cell": [[3.198, 0.0, 0.0], [-1.599, 14.741, 0.0], [0.0, 0.0, 29.632]], "atoms": ["Hf 0.80 1.63 0.17", "Hf 0.80 10.82 0.95", "Hf -0.80 13.43 1.23", "Hf 0.80 6.32 1.37", "Hf 2.40 1.02 2.61", "Hf -0.80 8.96 2.75", "Hf 0.80 3.71 2.90", "Hf 0.80 11.71 3.63", "Hf 2.40 6.27 4.18", "Hf -0.80 14.15 4.67", "Hf 2.40 2.10 5.30", "Hf 0.80 8.92 5.35", "Hf 0.80 4.59 6.23", "Hf -0.80 11.53 6.28", "Hf 2.40 7.16 7.25", "Hf 0.80 14.09 7.29", "Hf 0.80 1.97 8.00", "Hf 0.80 9.78 8.29", "Hf 2.40 4.60 8.91", "Hf -0.80 12.37 9.37", "Hf 0.80 7.19 9.95", "Hf 2.40 0.21 10.23", "Hf 0.80 2.82 10.91", "Hf -0.80 9.85 11.02", "Hf 2.40 5.50 11.92", "Hf 0.80 12.33 12.11", "Hf 0.80 8.14 12.97", "Hf 0.80 0.30 12.98", "Hf 2.40 2.87 13.43", "Hf -0.80 10.51 14.32", "Hf 2.40 6.32 14.74", "Hf 0.80 13.11 14.98", "Hf 0.80 3.92 15.76", "Hf 2.40 1.31 16.05", "Hf 0.80 8.42 16.19", "Hf -0.80 13.72 17.43", "Hf 2.40 5.79 17.57", "Hf 0.80 11.03 17.72", "Hf 0.80 3.03 18.45", "Hf -0.80 8.47 18.99", "Hf 2.40 0.59 19.48", "Hf -0.80 12.64 20.11", "Hf 0.80 5.82 20.16", "Hf 0.80 10.15 21.04", "Hf 2.40 3.21 21.09", "Hf -0.80 7.58 22.07", "Hf 0.80 0.65 22.10", "Hf 0.80 12.77 22.81", "Hf 0.80 4.96 23.11", "Hf -0.80 10.14 23.73", "Hf 2.40 2.37 24.18", "Hf 0.80 7.56 24.77", "Hf -0.80 14.53 25.04", "Hf 0.80 11.92 25.73", "Hf 2.40 4.89 25.84", "Hf -0.80 9.24 26.73", "Hf 0.80 2.41 26.93", "Hf 0.80 6.60 27.78", "Hf 0.80 14.45 27.79", "Hf -0.80 11.87 28.25", "Hf 2.40 4.23 29.13", "Hf -0.80 8.42 29.55"]}, "notes_on_the_results": {"doubts": ["The grains are distorted even in their middles (an atom's neighbours lie up to 0.14 Å from their places), so the two boundaries interact. ", "Its other forms may differ from it only in their grains' thickness.", "In r²SCAN and RPBE the cleaved cell is spin-polarised."]}, "run_times": ["search for the boundary's low forms, on the learned potential NEP89 (in LAMMPS) and the learned potential PET-MAD, 4 runs: 813 to 1,123 s each on 16 vCPUs (AMD EPYC).", "r²SCAN relaxation of the bulk, in our DFT code (2 atoms): 24 s on 16 vCPUs (AMD EPYC).", "r²SCAN relaxation of one form of the boundary, with single points of it and of the perfect crystal, in our DFT code, 3 runs (54 to 62 atoms): 726 to 1,153 s each on 16 vCPUs (AMD EPYC 9755).", "r²SCAN single points of the bicrystal and the perfect crystal, in our DFT code (62 atoms): 1,877 s on 16 vCPUs (AMD EPYC).", "search for the weakest cut, on the learned potential PET-MAD (62 atoms): 45 s on 16 vCPUs (Intel Xeon).", "r²SCAN relaxation and single point of the cleaved cell, in our DFT code, 2 runs (62 atoms): 22,992 to 28,047 s each on 16 vCPUs (Intel Xeon).", "PBEsol relaxation of the bulk, in our DFT code (2 atoms): 19 s on 16 vCPUs (AMD EPYC).", "PBEsol single points of the bicrystal and the perfect crystal, in our DFT code (62 atoms): 58 s on one H100.", "PBEsol single point of the cleaved cell, in our DFT code (62 atoms): 43 s on one H100.", "RPBE relaxation of the bulk, in our DFT code (2 atoms): 31 s on 16 vCPUs (Intel Xeon).", "RPBE single points of the bicrystal and the perfect crystal, in our DFT code (62 atoms): 52 s on one H100.", "RPBE single point of the cleaved cell, in our DFT code (62 atoms): 95 s on one H100.", "r²SCAN single points of the bicrystal and the perfect crystal, in our DFT code, 2 runs (54 to 62 atoms): 53 to 87 s each on one H100.", "search for the perfect crystal's weakest flat cut, on the learned potential PET-MAD (30 atoms): 21 s on 8 vCPUs (AMD EPYC).", "r²SCAN relaxation and single point of the cleaved cell, in our DFT code (30 atoms): 184 s on one H100."]}